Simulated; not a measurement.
{"formula": "MgAlBO4", "space_group": "Pnma", "property": "quasiparticle band gap", "method": {"name": "G₀W₀ from r²SCAN, without phonons or spin–orbit coupling", "program": "dft", "known_error": "In our tests on 11 crystals to which it gave over 7 eV, G₀W₀ from r²SCAN missed the measured band gap by 0.45 eV on average and by up to 0.9, and was too wide in all five oxides and too narrow in three of four fluorides."}, "notes": ["Excitons absorb light below this gap: by some tens of meV in a covalent semiconductor, by up to several tenths of an eV in an oxide, and by 1 to 4 eV where molecular ions or separate groups, such as NO₂⁻ or VO₄³⁻, hold them.", "The DFT code gives the quasiparticle levels, and our own scripts extrapolate them in plane waves and k-points and interpolate them onto a denser mesh of k-points.", "Coordinates of k are in the reciprocal axes of the conventional cell."], "caution": "Some of these results are doubtful; see the notes after them.", "structure": {"cell": {"a": 9.867, "b": 5.673, "c": 4.325}, "sites": [["Mg", "4c", 0.2243, 0.25, 0.4858], ["Al", "4a", 0, 0, 0], ["B", "4c", 0.4128, 0.25, 0.9086], ["O", "4c", 0.056, 0.25, 0.756], ["O", "4c", 0.4193, 0.25, 0.2404], ["O", "8d", 0.1489, 0.5387, 0.2649]], "relaxed_in": "r²SCAN", "starting_structure": "a measured one from the Crystallography Open Database"}, "values": {"band_gap_eV": 9.94, "gap_type": "indirect", "valence_top_at": "zone-boundary point k = (0.5, 0, 0.5)", "conduction_bottom_at": "Γ", "least_direct_gap_eV": 10.05, "least_direct_gap_at": "Γ", "numerical_error_eV": 0.09, "quasiparticle_weight_at_valence_top": 0.82, "quasiparticle_weight_at_conduction_bottom": 0.87, "gap_between_the_same_states_in_r²SCAN_eV": 7.17, "gap_between_the_same_states_with_bare_exchange_eV": 17.3}, "ground_state": {"method": "r²SCAN", "program": "dft", "energy_above_hull_meV_per_atom": 0, "band_gap_eV": 7.16, "magnetic_order": "none"}, "notes_on_the_results": {"notes": ["In r²SCAN the valence-band top is at a point near k = (0, 0, 0.43), where G₀W₀'s band is too near its own top to tell which is higher.", "On 32 k-points, with the screening and the empty bands cut off at 100 eV, G₀W₀'s gap is an unconverged 9.37 eV. Extrapolating the mesh, from 16 and 32 points, changes that by −0.01 eV. Extrapolating the basis, by runs with harder PAW files and cutoffs of up to 260 eV on a coarser mesh, and by a remainder that is fitted to higher cutoffs in small cells, changes it by +0.58 eV. The numerical error is about ±0.09 eV, mostly from the basis.", "Leaving out phonons usually makes so wide a gap wider than the real one, but G₀W₀ itself can fall short here, and the two errors then partly cancel: against measured gaps with the phonons' narrowing removed, G₀W₀ from r²SCAN was 0.3 eV too narrow in MgO and 0.9 in LiF."]}, "run_times": {"this_property": ["G₀W₀@r²SCAN quasiparticle energies with their ground state, 4 runs (28 atoms): from 27 s (4 k-points, 630 bands, 100 eV screening cutoff) to 81 s (4 k-points, 1,261 bands, 165 eV screening cutoff) on 4 vCPUs (AMD EPYC), summing to 3.5 min.", "G₀W₀@r²SCAN quasiparticle energies with their ground state, 2 runs (28 atoms): 28 s (32 k-points, 630 bands, 100 eV screening cutoff) and 88 s (4 k-points, 2,401 bands, 260 eV screening cutoff) on 16 vCPUs (AMD EPYC).", "r²SCAN single point with band energies (28 atoms, 40 k-points, bands at 7 k-points): 11 s on 4 vCPUs (AMD EPYC).", "Together these used 46 vCPU-minutes."]}}